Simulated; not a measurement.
{"film": "RuAl", "face": "RuAl(100)", "precursor": "[RuCl2(CO)3]2", "co_reactants": ["Al(C2H5)3"], "about": "A calculated cycle of thermal atomic layer deposition (ALD), in growth on one face of the film itself, so it says nothing of nucleation on another material. Its values are calculated, and use a measurement only where they say so. The precursor and the process may never have been tried, and volatility wasn't calculated. * marks an adsorbed species, (g) a gas and (s) a solid. Formulas show which atoms are joined, and no multiple bonds.", "caveat": "In rev-vdW-DF2's tests of this slab with Cl, CO and an adatom, a finer k-mesh than the energies' moved an energy of adsorption by up to 0.02 eV (0.9%), a wider cell (where the site was the same) by 0.02 eV (0.9%), and more held layers by 0.02 eV (1.2%), where the percentages are of those energies' mean size.", "series": ["Thermal ALD on RuAl(100) with Al(C2H5)3, in which the metal's precursor changes", "Thermal ALD on RuAl(100) from [RuCl2(CO)3]2, in which the co-reactant changes", "Thermal ALD from [RuCl2(CO)3]2 and Al(C2H5)3, in which the film or its face changes"], "conditions": "[RuCl2(CO)3]2 at 10 Pa for 2 s, then Al(C2H5)3 at 100 Pa for 10 s, each followed by 5 s in vacuum. Single RuCl2(CO)3 units are in equilibrium with larger molecules, which are taken to land as such units with no barrier. Single Al(C2H5)3 units are in equilibrium with larger molecules, which are taken to land as such units with no barrier.", "method": {"slab": "The slab was cut from the crystal at rev-vdW-DF2's lattice (a = 2.993 Å), and is 8.8 Å thick, with its lowest 57% of atoms held and Al outermost. In rev-vdW-DF2 it had the lowest surface energy of 8 endings of 5 low-index faces that aren't polar, each in its smallest cell, at chemical potentials midway between those of the film's equilibria with its two neighbouring solids.", "dft": "Plane-wave PAW DFT in our DFT code. Each adsorbed fragment and each step was calculated alone on a slab about 11 to 14 Å wide. Learned potentials proposed poses and paths, and rev-vdW-DF2 gave the structures and the adsorbates' harmonic vibrations. r²SCAN+rVV10, optB88-vdW and RPBE are single points on those. optB88-vdW is close kin to rev-vdW-DF2, so their agreement shows little. RPBE has no dispersion, and can leave a molecule unbound on those structures, which acts as a false barrier to its landing, so its kinetics means little for bulky precursors.", "network": "The steps were listed by rule: the loss of each ligand, the scissions of small fragments, chosen transfers of H and of ligands, and the ways to volatile products. A step outside that list may be faster. A metal complex or silane that any of our cycles doses is taken only in the pose in which it lands, even where a step makes it on the face. Some have a form that is lower by 0.2 to about 2 eV, so such a step can be far too slow. No step here joins C* to C2*, which can matter. The co-reactant by itself runs on all this cycle's steps, which depend on the precursor's ligands, so its own deposit, and whether growth counts as self-limited, can differ greatly between cycles on one face.", "rates": "Harmonic transition-state theory, on the adsorbates' own modes less a saddle's lowest, with those under 50 cm⁻¹ raised to that, and ideal gases with their full entropy. There's no tunnelling, and equivalent paths count once. Diffusion and a molecule's landing in its adsorbed state are assumed to have no barrier. An atom joins or leaves a solid, with no barrier, as a bare adatom. On a flat face a lone one usually lies well above the solid, so the last ligand may leave more easily at a real step or island. A metal atom can also do so with one of the face's O, as at a kink, and in a further run with one halogen. Either can give etching, which may or may not be real. Where DFT's layers of a compound film's own elements, or of Al or Zn, gather into islands, atoms also pass straight between those and the solids, which can speed etching as well as growth, though a step's values are a lone adatom's. Other atoms first have to leave theirs.", "simulation": "Our own mean-field rate equations, with 15 sites a nm² and nothing fitted to measurements, ran from the clean face for up to 100 cycles. Residues can go on building up for thousands, so even a growth that isn't marked as still changing may later fall, or stop. By-products never return, one with a metal, Si or B but no C or H leaves no faster than its vapour pressure in that functional allows (where it isn't also a reactant, and the calculated solids and 100 Pa of O2 can make it up; RPBE's is often many powers of ten above the others', and can give false etching), and the face keeps its structure. In a cycle, residues stay on top and block the face, and a solid that their chemical potentials favour is only noted. The precursor was also run by itself, on the steps that all its cycles on this face share, and once more with its metal's carbides, nitrides, oxides and phosphides free to grow and one atomic layer of the film within reach. Any carbon of its own can also become graphite, with no barrier, in a third such run, and in no other. In those three its own O, and its N except on a nitride, are crowded as its other fragments are. No other solid has a surface of its own, so the model can miss the growth of an oxide that ends a real window. The cycles ended sooner only where they repeated exactly, or were very slow to integrate. Any others are marked as still changing if their deposit varied by over 5% plus 0.005 atoms a nm² in the last 30, unless they swing. A swing's mean can depend on the time steps. The metal and each calculated compound of the film's two elements can grow, with no barrier to nucleation or to mixing, though a bare metal atom reaches a compound only through its pure solid, and one atomic layer of the earlier film can react in each cycle, or in the whole of a reactant's run by itself. Many windows rest on that depth. Bare foreign adatoms that are under 1e-20 a site name no solid, unless the face also holds islands of them, or bare carbon chains. A gas whose solids weren't calculated is assumed to have another halide's vapour pressure: RuCl3 takes RuI3's. In rev-vdW-DF2 at 300 °C, 37 pairs of one metal's like chlorides, bromides and iodides, of which at least one was under 100 Pa, differed by a mean 0.8 powers of ten (6% of the free energy of vaporisation), and Mo's and Rh's fluorides by up to 4.", "crowding": "A fragment's binding weakens as in DFT's layers of it, or of one with the same two or more atoms other than H, and steeply beyond the densest, which a small cell can make too sharp for a large ligand. Any other, and NH3, is raised by the layer's spreading pressure times its van der Waals footprint, and if it's volatile by at most its binding. Any attraction in DFT's layers is left out, unless single atoms gather into islands. A gas with a calculated vapour pressure counts as volatile above 1e-4 Pa, a sharp switch that can itself start or stop the growth. Only this cycle's own layers lend their curves, so another cycle on this face may crowd the same fragment differently. A molecule that may lie on top of the layer takes almost no room, so one that evaporates slowly can pile up past a layer. A metal complex's saddle is raised as its reactants are, and any other by the mean of its two sides. There are no hydrogen bonds between unlike species, so NH3 and H2O are hindered too much. In 5678 of our rev-vdW-DF2 calculations of a fragment or a saddle in a layer of another, made after this rule was chosen, the mean rise was 0.52 eV, and 0.80 eV by this rule, whose mean error was 0.50 eV (77% of the rises' mean size). 40% of those layers were of O, CO, Cl or F, and 75% on pure metals. A full layer can jam, since a step's products need their whole size in it, which can give a false lack of growth. Growth can be very sensitive to those sizes: making one residue 7% smaller cut one cycle's a hundredfold, and giving fragments that differ only in H their own sizes, in place of one, moved some onsets by over 200 K, in several functionals alike. The model also assumes that H crowds only H, that bare metal atoms crowd only each other, that a co-reactant's own O, N, halogen, Si, B, Al or Zn species crowd only each other (but for O beside a halide or oxide precursor), and that all the rest crowd each other. In DFT's layers those groups do crowd each other. The assumption stands in for a real layer's defects and for reactions on top of it, so the groups' amounts can add up to more than a real face holds. One further run has a single group."}, "checks_against_measurements": ["This model missed our pass mark against published processes (70% of each outcome right, and temperatures within 50 K, better than guessing their median and 75% in order). So did an earlier version, whose cases guided its changes. It ran at its own doses, on flat faces, and is fitted to no case, but wasn't built blind to any. Growth counted, self-limited or not, at any temperature that the paper tried, unless one foreign solid stayed favoured. The figures are rev-vdW-DF2's. Its new cases are too few for a pass. Of 6 processes that grew the metal, it grew it in 3, but all of those are just old cases with one more dose. In 6 that grew an oxide or a nitride, it grew no metal, but nothing else either. For 7 precursors, its temperatures of decomposition were a mean 219 K from the published ones (42% of the absolute temperature; +162 K with its sign), or 120 K (23%; +40 K) if their carbon can become graphite, against 85 K for guessing their median. Many of the published ones are only upper bounds, and one is disputed. On the old cases, which are no test of the changes, it grew the metal in 19 of the 24 that did (RPBE in 4, and rev-vdW-DF2 in 2 if every adsorbate crowds every other), and wrongly in 3 of the 11 that didn't. It was off by 78 K (16%; +58 K) in 18 lowest reported temperatures of growth, against 47 K for guessing, and by 267 K (50%; +255 K) in 8 of decomposition, or 126 K (24%; +37 K) with graphite, against 86 K. Temperatures outside 50 to 650 °C count as those ends, and without graphite 9 of the 15 precursors didn't decompose below 650 °C. Most of the processes that grew the metal burn the ligands of Ru, Rh or Ir, and none confirms the model's growth from a chloride, or of a silicide or an aluminide.", "Against the tabulated enthalpies of 26 whole reactions of 12 precursors (halides, carbonyls and RuO₄), for each molecule of precursor, the mean absolute error was 1.57 eV (47% of the mean size) in rev-vdW-DF2, 1.59 (47%) in r²SCAN+rVV10, 1.94 (57%) in optB88-vdW and 1.76 (52%) in RPBE. Every one was too far uphill in every method, so the methods' spread doesn't show this error. VASP repeated three of them in all but RPBE, and was a further 0.05 to 0.36 eV uphill (2% to 13% of the error). In rev-vdW-DF2, 93 differences between them of over 0.3 eV (5.1 on average) were 15% off, and 95% had the right sign. So rev-vdW-DF2 missed our pass mark (0.5 eV and 15%). For 3 that burn two precursors' ligands, the mean absolute error was 5.53 eV (8.9% of the mean size) in rev-vdW-DF2, 4.46 (7.1%) in r²SCAN+rVV10, 5.67 (9.1%) in optB88-vdW and 4.88 (7.8%) in RPBE. So rev-vdW-DF2 missed our pass mark (the same).", "Against 15 barriers of small molecules on Ru, Rh, Ir and NiAl, derived from measurements (three are those of functionals that match molecular beams, one of them RPBE), the mean absolute error was 0.41 eV (46% of the mean size) in rev-vdW-DF2, 0.50 (55%) in r²SCAN+rVV10, 0.35 (39%) in optB88-vdW and 0.16 (18%) in RPBE. On average rev-vdW-DF2 put the 7 from the gas 0.56 eV (77%) too low, the 5 splittings on the surface 0.29 eV (31%) too low and the 3 recombinations 0.28 eV (22%) too high. In rev-vdW-DF2, 29 differences between them of over 0.2 eV (0.87 on average) were 58% off, and 86% had the right sign. So rev-vdW-DF2 missed our pass mark (0.2 eV and 25%, with differences under 50% off and 85% right in sign). RPBE met it. Trends between faces are barely tested. No measured case had a halogen, a precursor or a large ligand, or was on Mo or a silicide.", "Against 9 binding energies of H, O and small molecules on Ru, Rh and Ir, derived from measurements, the mean absolute error was 0.33 eV (29% of the mean size) in rev-vdW-DF2, 0.49 (43%) in r²SCAN+rVV10, 0.33 (29%) in optB88-vdW and 0.29 (25%) in RPBE. In rev-vdW-DF2, all of them were too strong. RPBE's error is mostly that of NH₃ and two alkanes, which it binds too weakly or not at all. In rev-vdW-DF2, 7 differences between them of over 0.2 eV (0.61 on average) were 25% off, and 100% had the right sign. So rev-vdW-DF2 missed our pass mark (0.2 eV and 25%, with differences under 50% off and 85% right in sign). Trends between faces are barely tested. No measured case had a halogen, a precursor or a large ligand, or was on Mo or a compound."], "this_network": {"fragments": 61, "steps": {"with a saddle": 89, "with no saddle on their lowest proposed path": 7, "with an estimated top": 4, "dropped, since a fragment of theirs falls apart by itself": 1, "left out for want of a value": 1}, "layers": 15, "left_out": ["RuCl* + H* → Ru* + HCl*"]}, "how_steps_are_given": "Each functional's list is the reaction energy and the barrier (electronic, in eV), and log10 of the rate constant per second at 200, 300 and 400 °C. All are for the bare face, and count from reactants that lie apart, so crowding changes them. A rate is the constant times each reactant's coverage, and a landing's is for one site at its dose's pressure. The bonds and the prefactor are rev-vdW-DF2's, and the prefactor goes with the electronic barrier at 300 °C. The lists of fastest steps rank only scissions, chosen transfers and desorption, and not additions or most other reverse steps, which may be faster.", "cycle": {"simulation": "rev-vdW-DF2's at 400 °C", "outcome": "the cycles deposit an excess of the co-reactant's metal, off the film's composition, with solid Al2O3 favoured; the co-reactant by itself, from the clean face, goes on depositing its own metal", "its last cycle's balance for each Ru atom, to two figures, without traces but with side reactions, which an endless supply of gas can make huge": "62000 Al(C2H5)3(g) + 0.91 RuCl2(CO)3(g) → 0.1 Ru4Al13(s) + 0.57 RuAl6(s) + 62000 Al(s) + 0.049 AlCl3(g) + 1.9 AlCl(g) + 180000 C2H4(g) + 1200 C2H6(g) + 0.2 C2H2(g) + 3 CO(g) + 92000 H2(g)", "route": "One closed route along that cycle's net flows, for one unit of RuAl6. Others run beside it, so its net reaction needn't be the balance.", "net": {"reaction": "8 Al(C2H5)3(g) + RuCl2(CO)3(g) → RuAl6(s) + 2 AlCl(g) + 12 C2H4(g) + 12 C2H6(g) + 3 CO(g)", "electronic energy, and free energy at 200, 300 and 400 °C with each gas at 1 bar, in eV": {"rev-vdW-DF2": [2.35, -10.43, -12.91, -15.32], "r²SCAN+rVV10": [3.57, -9.21, -11.69, -14.1], "optB88-vdW": [3.11, -9.67, -12.15, -14.56], "RPBE": [-12.94, -15.42, -17.83]}, "by_other_methods": {"about": "Enthalpy at 298 K, partly from measurement. The gases and the solid's free atoms are in each method, in Gaussians, with rev-vdW-DF2's vibrations. The atoms condense by their elements' measured enthalpies of sublimation (CRC Handbook, 2000), and a compound forms from its elements in rev-vdW-DF2. It has no spin–orbit coupling, whose lowering of a heavy atom would put deposition further downhill. No rate or simulation uses it. Against the tabulated enthalpies of 12 reductions of gaseous halides and oxides by H₂, the mean absolute error was 0.46 eV (20% of the mean size) in ωB97M-V, 0.55 (23%) in ωB97M(2) and 0.35 (15%) in CCSD(T). So ωB97M-V missed our pass mark (0.5 eV and 15%). On the 26 reactions by which the slabs' methods were checked, the mean absolute error was 0.72 eV (21% of the mean size) in ωB97M-V, 0.85 (25%) in ωB97M(2) and 0.32 (9.4%) in CCSD(T). On the 3 that burn ligands, the mean absolute error was 1.68 eV (2.7% of the mean size) in ωB97M-V, 1.68 (2.7%) in ωB97M(2) and 0.32 (2.1%) in CCSD(T) (on the 1 that gave a value). No scored case had Rh or Ir.", "enthalpy_at_25_°C_eV": {"CCSD(T)": 0.63, "ωB97M-V": 1.52, "ωB97M(2)": 1.86}}}, "doses": [{"dose": "[RuCl2(CO)3]2", "sum": "2 Al(s) + RuCl2(CO)3(g) → Ru(CO)2* + 2 AlCl(g) + CO(g)", "steps": [{"step": "RuCl2(CO)3(g) → RuCl2(CO)3*", "rev-vdW-DF2": [-4.45, 0.0, 1.3, 2.9, 3.6], "r²SCAN+rVV10": [-4.58, 0.0, 0.2, 2.0, 3.1], "optB88-vdW": [-4.62, 0.0, 0.9, 2.5, 3.5], "RPBE": [-3.24, 0.0, 3.7, 3.7, 3.6]}, {"step": "Al(s) → Al*", "times": "2", "reaction_energy_eV": {"rev-vdW-DF2": 0.77, "r²SCAN+rVV10": 1.05, "optB88-vdW": 0.68, "RPBE": 0.73}}, {"step": "RuCl2(CO)3* + Al* → RuCl(CO)3* + AlCl*", "rev-vdW-DF2": [-0.67, 0.0, 13.0, 13.1, 13.1], "r²SCAN+rVV10": [-0.63, 0.0, 13.0, 13.1, 13.0], "optB88-vdW": [-0.55, 0.0, 13.0, 13.1, 13.1], "RPBE": [-0.3, 0.26, 10.0, 10.4, 10.7], "bonds_at_the_saddle": "Ru–Cl 2.67 Å, Cl–Al 4.03 Å", "log10_prefactor": 13.1}, {"step": "RuCl(CO)3* → Ru(CO)3* + Cl*", "rev-vdW-DF2": [-1.3, 0.14, 12.3, 12.6, 12.9], "r²SCAN+rVV10": [-1.23, 0.15, 12.2, 12.5, 12.8], "optB88-vdW": [-1.36, 0.09, 12.9, 13.1, 13.1], "RPBE": [-1.81, 0.0, 13.0, 13.1, 13.1], "bonds_at_the_saddle": "Ru–Cl 2.89 Å", "log10_prefactor": 13.9}, {"step": "Ru(CO)3* → Ru(CO)2* + CO*", "rev-vdW-DF2": [0.96, 1.55, -3.7, -0.9, 1.1], "r²SCAN+rVV10": [1.18, 1.76, -6.0, -2.8, -0.6], "optB88-vdW": [0.87, 1.52, -3.4, -0.7, 1.2], "RPBE": [0.83, 1.77, -6.1, -2.9, -0.6], "bonds_at_the_saddle": "Ru–C 3.48 Å", "log10_prefactor": 12.7}, {"step": "CO* → CO(g)", "rev-vdW-DF2": [0.86, 0.86, 6.8, 8.2, 9.2], "r²SCAN+rVV10": [0.86, 0.86, 6.7, 8.2, 9.1], "optB88-vdW": [0.88, 0.88, 6.6, 8.0, 9.0], "RPBE": [0.59, 0.59, 9.6, 10.5, 11.1], "log10_prefactor": 15.7}, {"step": "Al* + Cl* → AlCl*", "rev-vdW-DF2": [0.1, 0.32, 9.1, 9.7, 10.1], "r²SCAN+rVV10": [0.08, 0.41, 8.2, 9.0, 9.5], "optB88-vdW": [0.11, 0.29, 9.4, 10.0, 10.4], "RPBE": [0.24, 0.46, 7.6, 8.5, 9.1], "bonds_at_the_saddle": "Al–Cl 3.65 Å", "log10_prefactor": 12.5}, {"step": "AlCl* → AlCl(g)", "times": "2", "rev-vdW-DF2": [1.45, 1.45, 0.9, 3.4, 5.2], "r²SCAN+rVV10": [1.57, 1.57, -0.3, 2.4, 4.3], "optB88-vdW": [1.44, 1.44, 1.0, 3.5, 5.3], "RPBE": [1.08, 1.08, 4.9, 6.7, 8.0], "log10_prefactor": 16.2}]}, {"dose": "Al(C2H5)3", "sum": "8 Al(C2H5)3(g) + Ru(CO)2* → RuAl6(s) + 2 Al(s) + 12 C2H4(g) + 12 C2H6(g) + 2 CO(g)", "steps": [{"step": "Al(C2H5)3(g) → Al(C2H5)3*", "times": "8", "rev-vdW-DF2": [-1.69, 0.0, 4.9, 4.8, 4.8], "r²SCAN+rVV10": [-1.89, 0.0, 4.9, 4.8, 4.8], "optB88-vdW": [-1.69, 0.0, 4.9, 4.8, 4.8], "RPBE": [-0.3, 0.0, 1.1, 0.7, 0.5]}, {"step": "Al(C2H5)3* → Al(C2H5)2* + C2H5*", "times": "8", "rev-vdW-DF2": [0.29, 0.79, 5.4, 6.8, 7.8], "r²SCAN+rVV10": [0.48, 0.95, 3.7, 5.4, 6.6], "optB88-vdW": [0.25, 0.74, 5.9, 7.2, 8.2], "RPBE": [0.01, 0.7, 6.3, 7.6, 8.5], "bonds_at_the_saddle": "Al–C 3.75 Å", "log10_prefactor": 13.7}, {"step": "Al(C2H5)2* → Al(C2H5)* + C2H5*", "times": "8", "rev-vdW-DF2": [0.24, 0.5, 7.5, 8.4, 9.0], "r²SCAN+rVV10": [0.53, 0.82, 4.1, 5.6, 6.6], "optB88-vdW": [0.23, 0.45, 8.0, 8.8, 9.4], "RPBE": [0.19, 0.63, 6.2, 7.3, 8.1], "bonds_at_the_saddle": "Al–C 3.59 Å", "log10_prefactor": 12.8}, {"step": "Ru(CO)2* → Ru(CO)* + CO*", "rev-vdW-DF2": [1.45, 2.0, -8.7, -5.1, -2.5], "r²SCAN+rVV10": [1.65, 2.22, -11.1, -7.0, -4.2], "optB88-vdW": [1.36, 1.98, -8.6, -5.0, -2.4], "RPBE": [1.35, 2.21, -11.0, -7.0, -4.1], "bonds_at_the_saddle": "Ru–C 3.40 Å", "log10_prefactor": 12.5}, {"step": "Al(C2H5)* → Al* + C2H5*", "times": "8", "rev-vdW-DF2": [-0.23, 0.14, 10.9, 11.1, 11.3], "r²SCAN+rVV10": [-0.06, 0.36, 8.5, 9.2, 9.6], "optB88-vdW": [-0.3, 0.06, 11.7, 11.8, 11.9], "RPBE": [-0.33, 0.2, 10.3, 10.6, 10.9], "bonds_at_the_saddle": "Al–C 3.08 Å", "log10_prefactor": 12.3}, {"step": "C2H5* → C2H4* + H*", "times": "12", "rev-vdW-DF2": [0.47, 1.22, 1.1, 3.2, 4.7], "r²SCAN+rVV10": [0.74, 1.33, 0.0, 2.3, 3.9], "optB88-vdW": [0.39, 1.21, 1.3, 3.4, 4.9], "RPBE": [0.5, 1.26, 0.7, 2.9, 4.4], "bonds_at_the_saddle": "C–H 2.02 Å", "log10_prefactor": 14.0}, {"step": "C2H5* + H* → C2H6*", "times": "12", "rev-vdW-DF2": [-0.05, 1.35, -1.5, 1.0, 2.8], "r²SCAN+rVV10": [-0.27, 1.17, 0.5, 2.7, 4.2], "optB88-vdW": [0.04, 1.53, -3.3, -0.5, 1.5], "RPBE": [-0.2, 1.51, -3.1, -0.3, 1.6], "bonds_at_the_saddle": "C–H 1.53 Å", "log10_prefactor": 12.9}, {"step": "C2H4* → C2H4(g)", "times": "12", "rev-vdW-DF2": [0.94, 0.94, 6.8, 8.5, 9.7], "r²SCAN+rVV10": [0.81, 0.81, 8.2, 9.6, 10.6], "optB88-vdW": [1.02, 1.02, 6.0, 7.8, 9.1], "RPBE": [0.5, 0.5, 11.5, 12.4, 12.9], "log10_prefactor": 16.8}, {"step": "C2H6* → C2H6(g)", "times": "12", "rev-vdW-DF2": [0.2, 0.2, 11.9, 12.1, 12.2], "r²SCAN+rVV10": [0.21, 0.21, 11.8, 12.0, 12.1], "optB88-vdW": [0.25, 0.25, 11.4, 11.7, 11.8], "RPBE": [-0.08, 0.0, 13.0, 13.1, 13.1], "log10_prefactor": 13.9}, {"step": "Ru(CO)* → Ru* + CO*", "rev-vdW-DF2": [1.42, 1.91, -8.1, -4.6, -2.2], "r²SCAN+rVV10": [1.49, 1.99, -9.0, -5.4, -2.8], "optB88-vdW": [1.35, 1.91, -8.1, -4.6, -2.2], "RPBE": [1.37, 2.17, -10.9, -7.0, -4.2], "bonds_at_the_saddle": "Ru–C 3.42 Å", "log10_prefactor": 12.2}, {"step": "CO* → CO(g)", "times": "2", "values": "as above"}, {"step": "Ru* → Ru(s)", "reaction_energy_eV": {"rev-vdW-DF2": -1.54, "r²SCAN+rVV10": -1.83, "optB88-vdW": -1.37, "RPBE": -1.11}}, {"step": "4/13 Ru(s) + Al* → 1/13 Ru4Al13(s)", "times": "13/4", "reaction_energy_eV": {"rev-vdW-DF2": -1.43, "r²SCAN+rVV10": -1.78, "optB88-vdW": -1.38, "RPBE": -1.39}}, {"step": "1/11 Ru4Al13(s) + Al* → 4/11 RuAl6(s)", "times": "11/4", "reaction_energy_eV": {"rev-vdW-DF2": -0.8, "r²SCAN+rVV10": -1.06, "optB88-vdW": -0.71, "RPBE": -0.76}}, {"step": "Al* → Al(s)", "times": "2", "reaction_energy_eV": {"rev-vdW-DF2": -0.77, "r²SCAN+rVV10": -1.05, "optB88-vdW": -0.68, "RPBE": -0.73}}]}]}, "competing_reactions": {"fastest_steps_of_each_reactant_and_ligand": {"RuCl2(CO)3*": [{"step": "RuCl2(CO)3* + Al* → RuCl(CO)3* + AlCl*", "values": "as above"}, {"step": "RuCl2(CO)3* → RuCl(CO)3* + Cl*, with no saddle by assumption", "note": "Many starts of RuCl2(CO)3* fell apart as they relaxed on the learned potential PET-MAD, so the simulation lets it split and rejoin with no saddle, beside any path that has one. DFT didn't test that.", "reaction_energy_eV": {"rev-vdW-DF2": -0.76, "r²SCAN+rVV10": -0.7, "optB88-vdW": -0.67, "RPBE": -0.54}}, {"step": "RuCl2(CO)3* → RuCl(CO)3* + Cl*", "note": "Its lowest proposed path had no saddle. Any further barrier is the height of a pose on that path over the lowest one.", "rev-vdW-DF2": [-0.76, 10.8, 11.1, 11.3], "r²SCAN+rVV10": [-0.7, 0.25, 9.9, 10.4, 10.7], "optB88-vdW": [-0.67, 0.19, 10.6, 10.9, 11.2], "RPBE": [-0.54, 0.21, 10.3, 10.7, 11.0], "log10_prefactor": 12.6}, {"step": "RuCl2(CO)3* → RuCl2(CO)3(g)", "rev-vdW-DF2": [4.45, 4.45, -28.8, -20.7, -15.0], "r²SCAN+rVV10": [4.58, 4.58, -30.1, -21.7, -15.9], "optB88-vdW": [4.62, 4.62, -30.5, -22.1, -16.2], "RPBE": [3.24, 3.24, -15.8, -10.0, -5.9], "log10_prefactor": 18.5}], "Al(C2H5)3*": [{"step": "Al(C2H5)3* + RuCl2(CO)3* → Al(C2H5)3Cl* + RuCl(CO)3*", "note": "Its top isn't a converged saddle, but is held where a learned potential's was.", "rev-vdW-DF2": [-0.43, 0.19, 10.0, 10.4, 10.6], "r²SCAN+rVV10": [-0.3, 0.25, 9.3, 9.8, 10.2], "optB88-vdW": [-0.44, 0.21, 9.8, 10.2, 10.5], "RPBE": [-0.47, 0.55, 6.2, 7.2, 8.0], "log10_prefactor": 12.0}, {"step": "Al(C2H5)3* → Al(C2H5)2* + C2H5*", "values": "as above"}, {"step": "Al(C2H5)3* → Al(C2H5)3(g)", "rev-vdW-DF2": [1.69, 1.69, 2.0, 5.0, 7.1], "r²SCAN+rVV10": [1.89, 1.89, -0.1, 3.2, 5.6], "optB88-vdW": [1.69, 1.69, 2.0, 5.0, 7.1], "RPBE": [0.3, 0.3, 13.0, 13.1, 13.1], "log10_prefactor": 19.9}], "CO*": [{"step": "CO* → CO(g)", "values": "as above"}, {"step": "CO* → C* + O*", "rev-vdW-DF2": [-0.47, 0.68, 4.5, 5.7, 6.5], "r²SCAN+rVV10": [-0.29, 0.87, 2.5, 4.0, 5.1], "optB88-vdW": [-0.59, 0.61, 5.3, 6.3, 7.0], "RPBE": [-0.27, 1.0, 1.1, 2.9, 4.1], "bonds_at_the_saddle": "C–O 2.13 Å", "log10_prefactor": 11.7}], "C2H5*": [{"step": "C2H5* → C2H4* + H*", "values": "as above"}, {"step": "C2H5* → CH3CH* + H*", "rev-vdW-DF2": [0.83, 1.86, -5.5, -2.3, 0.0], "r²SCAN+rVV10": [1.1, 1.93, -6.2, -2.9, -0.5], "optB88-vdW": [0.76, 1.96, -6.5, -3.2, -0.8], "RPBE": [0.85, 2.0, -6.9, -3.4, -1.0], "bonds_at_the_saddle": "C–H 1.53 Å", "log10_prefactor": 14.1}, {"step": "C2H5* → CH2* + CH3*", "rev-vdW-DF2": [0.43, 2.32, -10.3, -6.1, -3.2], "r²SCAN+rVV10": [0.6, 2.43, -11.5, -7.1, -4.0], "optB88-vdW": [0.34, 2.29, -10.0, -5.8, -2.9], "RPBE": [0.4, 2.38, -11.0, -6.7, -3.6], "bonds_at_the_saddle": "C–C 2.31 Å", "log10_prefactor": 14.3}]}, "the_precursor_alone": {"about": "One dose and purge of the precursor on the clean face at 400 °C, in rev-vdW-DF2's simulation.", "gases_given_off_less_taken_up_per_nm2": {"CO(g)": 9.2, "RuCl2(CO)3(g)": -2.6, "[RuCl2(CO)3]2(g)": -0.23, "AlCl3(g)": 0.017}, "left_on_each_nm2": {"Cl*": 5.8, "AlCl3*": 0.093}, "one_of_its_routes": "RuCl2(CO)3(g) → Ru(s) + 3 CO(g) + 2 Cl*", "steps": [{"step": "RuCl2(CO)3(g) → RuCl2(CO)3*", "values": "as above"}, {"step": "RuCl2(CO)3* → RuCl(CO)3* + Cl*, with no saddle by assumption", "values": "as above"}, {"step": "RuCl(CO)3* → RuCl(CO)2* + CO*", "rev-vdW-DF2": [0.01, 0.54, 7.2, 8.2, 8.9], "r²SCAN+rVV10": [0.2, 0.59, 6.7, 7.8, 8.5], "optB88-vdW": [-0.11, 0.53, 7.2, 8.2, 8.9], "RPBE": [-0.45, 0.42, 8.4, 9.2, 9.8], "bonds_at_the_saddle": "Ru–C 3.02 Å", "log10_prefactor": 12.9}, {"step": "RuCl(CO)2* + Cl* → RuCl2(CO)2*", "rev-vdW-DF2": [0.58, 0.9, 2.3, 4.0, 5.1], "r²SCAN+rVV10": [0.41, 0.78, 3.5, 5.0, 6.0], "optB88-vdW": [0.66, 0.92, 2.0, 3.8, 5.0], "RPBE": [1.09, 1.09, -0.5, 1.5, 3.0], "bonds_at_the_saddle": "Ru–Cl 3.54 Å", "log10_prefactor": 11.9}, {"step": "RuCl2(CO)2* → RuCl2(CO)* + CO*", "rev-vdW-DF2": [0.82, 1.37, -0.4, 2.2, 4.0], "r²SCAN+rVV10": [0.96, 1.55, -2.2, 0.6, 2.7], "optB88-vdW": [0.69, 1.25, 1.0, 3.3, 4.9], "RPBE": [0.53, 1.17, 1.8, 4.0, 5.5], "bonds_at_the_saddle": "Ru–C 3.13 Å", "log10_prefactor": 14.2}, {"step": "RuCl2(CO)* → RuCl(CO)* + Cl*", "rev-vdW-DF2": [0.14, 11.2, 11.5, 11.7], "r²SCAN+rVV10": [-0.06, 0.21, 10.5, 10.9, 11.2], "optB88-vdW": [0.13, 11.4, 11.6, 11.8], "RPBE": [-0.5, 0.08, 11.9, 12.1, 12.2], "bonds_at_the_saddle": "Ru–Cl 3.51 Å", "log10_prefactor": 12.8}, {"step": "RuCl(CO)* → RuCl* + CO*", "rev-vdW-DF2": [1.24, 1.6, -4.2, -1.3, 0.8], "r²SCAN+rVV10": [1.44, 1.68, -5.1, -2.0, 0.2], "optB88-vdW": [1.16, 1.64, -4.7, -1.6, 0.5], "RPBE": [1.01, 1.66, -4.9, -1.8, 0.3], "bonds_at_the_saddle": "Ru–C 2.83 Å", "log10_prefactor": 12.8}, {"step": "RuCl* → Ru* + Cl*", "rev-vdW-DF2": [0.06, 0.56, 6.5, 7.5, 8.3], "r²SCAN+rVV10": [0.13, 0.62, 5.9, 7.0, 7.8], "optB88-vdW": [0.0, 0.53, 6.9, 7.8, 8.5], "RPBE": [0.06, 0.64, 5.6, 6.8, 7.6], "bonds_at_the_saddle": "Ru–Cl 3.09 Å", "log10_prefactor": 12.5}, {"step": "CO* → CO(g)", "times": "3", "values": "as above"}, {"step": "Ru* → Ru(s)", "values": "as above"}]}, "by_thermodynamics": {"about": "Each reactant's most favourable overall reaction by itself or with the film, whatever its rate, among the calculated solids and this network's gases, by rev-vdW-DF2's free energy at 300 °C.", "[RuCl2(CO)3]2": {"reaction": "16/3 RuAl(s) + [RuCl2(CO)3]2(g) → 2 Al2O3(s) + 4/3 AlCl3(s) + 22/3 Ru(s) + 6 C(s)", "electronic energy, and free energy at 200, 300 and 400 °C with each gas at 1 bar, in eV": {"rev-vdW-DF2": [-20.79, -18.27, -17.77, -17.25], "r²SCAN+rVV10": [-21.89, -19.38, -18.87, -18.35], "optB88-vdW": [-21.85, -19.33, -18.83, -18.31], "RPBE": [-14.06, -11.54, -11.04, -10.51]}, "agreement": "The functionals agree on the sign at 300 °C, where they differ by up to 7.83 eV, or 47% of its mean size."}, "Al(C2H5)3": {"reaction": "2 RuAl(s) + Al(C2H5)3(g) → Ru2Al3(s) + 9/4 C(s) + 15/4 CH4(g)", "electronic energy, and free energy at 200, 300 and 400 °C with each gas at 1 bar, in eV": {"rev-vdW-DF2": [-3.03, -4.48, -4.75, -5.01], "r²SCAN+rVV10": [-3.25, -4.7, -4.97, -5.23], "optB88-vdW": [-2.88, -4.33, -4.6, -4.86], "RPBE": [-2.92, -4.37, -4.64, -4.9]}, "agreement": "The functionals agree on the sign at 300 °C, where they differ by up to 0.37 eV, or 8% of its mean size."}}, "decomposition_in_the_gas": {"method": "Single points in Gaussian bases in our DFT code, on PBE0-D3(BJ) structures, for the single steps that a search with the learned potential OrbMol-v2 found likeliest. Saddles have transition-state theory's rates, and bonds that break without one a ceiling, from rejoining at every collision. The rates are for 10 Pa of the vapour in 100 Pa of N2, and are forward ones alone, so less is lost where the products rejoin. Surfaces, chains and routes of several steps aren't counted, and can be far faster. Against 5 measured rates of silanes' and aluminium alkyls' eliminations at high pressure, the rates were off by a mean factor of 18.1 in ωB97M-V, 19.8 in PBE0-D3(BJ) and 86.0 in r²SCAN-D4. As free-energy barriers, in ωB97M-V, 8 differences between them of over 0.2 eV (0.68 on average) were 29% off, and 100% had the right sign. So ωB97M-V missed our pass mark (tenfold, with differences under 50% off and 85% right in sign). No transition metal's rate was checked, nor the slowing at low pressure. These rates aren't in the simulation.", "[RuCl2(CO)3]2": {"fastest_at_400_°C": "Ru2Cl4(CO)6 → Ru2Cl4(CO)5 + CO", "doubts": ["Some of these results are doubtful; see the notes after them."], "log10 of a ceiling on the calculated channels' forward rate per second at 200, 300 and 400 °C": {"ωB97M-V": [6.9, 6.8, 6.8], "PBE0-D3(BJ)": [6.9, 6.8, 6.4], "r²SCAN-D4": [6.8, 6.8, 6.2], "ωB97M(2)": [6.9, 6.8, 6.8], "CCSD(T)": [6.9, 6.8, 6.8]}, "note": "The rate also counts the bridged molecule's own channels, which fade as it splits, so it can fall with temperature.", "notes_on_the_results": {"doubts": ["The splitting of Ru2Cl4(CO)6 isn't counted as decomposition. In ωB97M-V, under 0.1% of the formula units in 10 Pa are single RuCl2(CO)3 at 100 °C, and 6.03% at 400 °C. The total lacks their reactions with each other, and the oligomers' own channels, but for a neutral ligand's loss."]}}, "Al(C2H5)3": {"fastest_at_400_°C": "Al(C2H5)3 → AlH(C2H5)2 + C2H4", "log10 of the calculated channels' forward rate per second at 200, 300 and 400 °C": {"ωB97M-V": [-1.5, 1.0, 2.8], "PBE0-D3(BJ)": [-0.8, 1.6, 3.3], "r²SCAN-D4": [0.5, 2.6, 4.2], "ωB97M(2)": [-2.0, 0.6, 2.4], "CCSD(T)": [-1.8, 0.8, 2.6]}}}}, "simulated_growth": {"about": "Simulated every 25 °C. Growth is the metal's atoms a nm² in the last cycle, and counts from 0.15. It's unlimited, as in chemical vapour deposition, if it's over 30 or if a dose of the precursor by itself still deposits over a quarter as much after 200 to 1,900 s of it, on the shared steps, which lack any traps or routes that this cycle's add. That deposit may then still be changing, by tenfold or more. What one reactant deposits otherwise is named at about that share, and etching is a net loss of the metal. Such rates assume an endless supply of gas. Self-limited growth needn't be saturated, since the cycle may clear the residues that stop a reactant by itself. A window is where growth is self-limited, the metal's share of the deposit is within 9 at.% of the film's, the precursor doesn't go on depositing with its residues, and no foreign solid is named. One is named only if it's favoured at the end of every dose (in unlimited growth, of the precursor's), among the elements and the incomplete set of compounds, nearly all binary, that were calculated. The face also has to hold over one atom a nm² of each of its foreign elements, even if only in whole ligands, so a solid may be favoured within a window too. Of several, the one that gains most for each of its atoms is named, though another may be more stable. All four functionals put every checked deposition from a halide, a carbonyl or RuO4 too far uphill, by about half of its enthalpy's mean size, so a lack of growth, or etching, may be false even where they agree.", "doubt": "Any metal from the precursor by itself grows at this compound face's rates, though it would soon cover the face, so such growth may be false. The precursor's carbon has no sink in the model's main runs, so any that stays shuts the face, and limits the growth by assumption. A lack of deposition by the precursor alone, or a window's upper end, is therefore no sign that it's stable. In the other limit, if its carbon can also become graphite with no barrier, which may be too easy, the precursor alone first goes on depositing at 475 °C in rev-vdW-DF2. Only bare C atoms and chains become graphite, so any other fragments can jam the face, and delay that by over 100 K.", "rev-vdW-DF2": {"outcomes": {"50 to 100 °C": "no growth of RuAl, with solid C favoured", "125 to 250 °C": "no growth of RuAl, with solid C favoured; the co-reactant by itself, from the clean face, goes on depositing its own metal", "275 to 350 °C": "no growth of RuAl, with solid Al2O3 favoured; the co-reactant by itself, from the clean face, goes on depositing its own metal", "375 °C": "the cycles deposit an excess of the co-reactant's metal, with solid Al2O3 favoured; the co-reactant by itself, from the clean face, goes on depositing its own metal", "400 to 475 °C": "the cycles deposit an excess of the co-reactant's metal, off the film's composition, with solid Al2O3 favoured; the co-reactant by itself, from the clean face, goes on depositing its own metal", "500 °C": "the cycles deposit an excess of the co-reactant's metal, off the film's composition; the co-reactant by itself, from the clean face, goes on depositing its own metal", "525 to 650 °C": "the cycles deposit an excess of the co-reactant's metal, off the film's composition; a dose converts or removes nearly all of the main solid within reach, so the amounts may depend on that assumed depth; the co-reactant by itself, from the clean face, goes on depositing its own metal"}, "°C": [100, 150, 200, 250, 300, 350, 400], "Ru in a cycle": [0, 0, 0, 0, 0, 0.011], "Al in a cycle": [0, 0, 0, 0, 0, -0.017, 11000], "Ru from the precursor alone, with no sink for its carbon": [0, 0, 0, 0, 0.0053, 0.0094, 0.032], "Ru from the precursor alone, if its residues can form solids, and its carbon graphite, with no barrier": [0, 0, 0, 0, 0.0053, 0.0094, 0.032], "atoms from Al(C2H5)3 alone, in one dose after a long exposure of the clean face": [0.11, 6.7, 140, 2000, 17000, 110000, 520000], "still_changing_in_the_last_cycle": "375 °C", "C left in broken ligands by its first dose": [0, 0, 0, 0, 0, 0, 0], "at_350_°C_where_the_cycles_give_no_growth": {"left_on_each_nm2": {"Al*": 8.2, "Ru(CO)2*": 3.0, "Ru(CO)*": 1.1}, "most_limiting_step": "Ru(CO)2* → Ru(CO)* + CO*, in the dose and purge of Al(C2H5)3. Its barrier on the bare face is 2.00 eV. Made ten times faster both ways, it raises the growth a few cycles later from 0.011 to 0.018, the most of 22 tried that pile up no residue. Over the last 20 of 200 more cycles the mean growth is 0.04 with that haste, and 0.012 without."}}, "r²SCAN+rVV10": {"outcomes": {"50 to 125 °C": "no growth of RuAl, with solid C favoured", "150 to 325 °C": "no growth of RuAl, with solid C favoured; the co-reactant by itself, from the clean face, goes on depositing its own metal", "350 to 425 °C": "no growth of RuAl, with solid Al2O3 favoured; the co-reactant by itself, from the clean face, goes on depositing its own metal", "450 °C": "the cycles deposit an excess of the co-reactant's metal, with solid Al2O3 favoured; the co-reactant by itself, from the clean face, goes on depositing its own metal", "475 °C": "unlimited growth, off the film's composition, with solid C favoured; the co-reactant by itself, from the clean face, goes on depositing its own metal", "500 to 550 °C": "the cycles deposit an excess of the co-reactant's metal, off the film's composition, with solid Al2O3 favoured; the co-reactant by itself, from the clean face, goes on depositing its own metal", "575 °C": "the cycles deposit an excess of the co-reactant's metal, off the film's composition, with solid Al4C3 favoured; the co-reactant by itself, from the clean face, goes on depositing its own metal", "600 to 650 °C": "the cycles deposit an excess of the co-reactant's metal, off the film's composition; a dose converts or removes nearly all of the main solid within reach, so the amounts may depend on that assumed depth; the co-reactant by itself, from the clean face, goes on depositing its own metal"}, "°C": [100, 150, 200, 250, 300, 350, 400], "Ru in a cycle": [0, 0, 0, 0, 0, 0, 0.0052], "Al in a cycle": [0, 0, 0, 0, 0, 0, 0], "Ru from the precursor alone, with no sink for its carbon": [0, 0, 0, 0, 0, 0.0052, 0.021], "Ru from the precursor alone, if its residues can form solids, and its carbon graphite, with no barrier": [0, 0, 0, 0, 0, 0.0052, 0.021], "atoms from Al(C2H5)3 alone, in one dose after a long exposure of the clean face": [0, 0.42, 12, 190, 2000, 15000, 86000], "C left in broken ligands by its first dose": [0, 0, 0, 0, 0, 0, 0], "at_400_°C_where_the_cycles_give_no_growth": {"left_on_each_nm2": {"Al*": 6.6, "Ru(CO)2*": 3.6, "Ru(CO)*": 0.16}, "most_limiting_step": "Ru(CO)2* → Ru(CO)* + CO*, in the dose and purge of Al(C2H5)3. Its barrier on the bare face is 2.22 eV. Made ten times faster both ways, it raises the growth a few cycles later from 0.0052 to 0.015, the most of 25 tried that pile up no residue. Over the last 20 of 200 more cycles the mean growth is 0.042 with that haste, and 0.0053 without."}}, "optB88-vdW": {"outcomes": {"50 to 100 °C": "no growth of RuAl, with solid C favoured", "125 to 225 °C": "no growth of RuAl, with solid C favoured; the co-reactant by itself, from the clean face, goes on depositing its own metal", "250 to 350 °C": "no growth of RuAl, with solid Al2O3 favoured; the co-reactant by itself, from the clean face, goes on depositing its own metal", "375 °C": "the cycles deposit an excess of the co-reactant's metal, with solid Al2O3 favoured; the co-reactant by itself, from the clean face, goes on depositing its own metal", "400 to 475 °C": "the cycles deposit an excess of the co-reactant's metal, off the film's composition, with solid Al2O3 favoured; the co-reactant by itself, from the clean face, goes on depositing its own metal", "500 °C": "the cycles deposit an excess of the co-reactant's metal, off the film's composition, with solid Al4C3 favoured; the co-reactant by itself, from the clean face, goes on depositing its own metal", "525 to 550 °C": "the cycles deposit an excess of the co-reactant's metal, off the film's composition, with solid Al4C3 favoured; a dose converts or removes nearly all of the main solid within reach, so the amounts may depend on that assumed depth; the co-reactant by itself, from the clean face, goes on depositing its own metal", "575 to 650 °C": "the cycles deposit an excess of the co-reactant's metal, off the film's composition; a dose converts or removes nearly all of the main solid within reach, so the amounts may depend on that assumed depth; the co-reactant by itself, from the clean face, goes on depositing its own metal"}, "°C": [100, 150, 200, 250, 300, 350, 400], "Ru in a cycle": [0, 0, 0, 0, 0, 0.017, 0.21], "Al in a cycle": [0, 0, 0, 0, 0, 0.011, 12000], "Ru from the precursor alone, with no sink for its carbon": [0, 0, 0, 0, 0, 0.025, 0.028], "Ru from the precursor alone, if its residues can form solids, and its carbon graphite, with no barrier": [0, 0, 0, 0, 0, 0.025, 0.028], "atoms from Al(C2H5)3 alone, in one dose after a long exposure of the clean face": [0.016, 2.9, 68, 1000, 9800, 66000, 350000], "still_changing_in_the_last_cycle": "350 °C", "C left in broken ligands by its first dose": [0, 0, 0, 0, 0, 0, 0], "at_350_°C_where_the_cycles_give_no_growth": {"left_on_each_nm2": {"Al*": 5.8, "Ru(CO)2*": 2.6, "Ru(CO)*": 1.6}, "most_limiting_step": "Ru(CO)2* → Ru(CO)* + CO*, in the dose and purge of Al(C2H5)3. Its barrier on the bare face is 1.98 eV. Made ten times faster both ways, it raises the growth a few cycles later from 0.016 to 0.025, the most of 19 tried that pile up no residue. Over the last 20 of 200 more cycles the mean growth is 0.043 with that haste, and 0.015 without."}}, "RPBE": {"outcomes": {"50 to 325 °C": "no growth of RuAl, with solid C favoured", "350 to 625 °C": "self-limited growth, off the film's composition", "650 °C": "unlimited growth, off the film's composition"}, "°C": [100, 150, 200, 250, 300, 350, 400], "Ru in a cycle": [0, 0, 0, 0, 0, 1.6, 2.3], "Al in a cycle": [0, 0, 0, 0, 0, 0, 0], "Ru from the precursor alone, with no sink for its carbon": [0, 0, 0, 0.0054, 0.02, 0.0057, 0], "Ru from the precursor alone, if its residues can form solids, and its carbon graphite, with no barrier": [0, 0, 0, 0.0054, 0.02, 0.0057, 0], "earlier_cycles_that_did_grow_where_the_last_doesn't,_if_ten_or_more": {"325 °C": 16}, "C left in broken ligands by its first dose": [0, 0, 0, 0, 0, 0, 0], "at_325_°C_where_the_cycles_give_no_growth": {"left_on_each_nm2": {"Ru(CO)2*": 3.1, "Ru(CO)*": 0.85}, "most_limiting_step": "RuCl(CO)* → RuCl* + CO*, in the dose and purge of [RuCl2(CO)3]2. Its barrier on the bare face is 1.66 eV. Made ten times faster both ways, it raises the growth a few cycles later from 8.7e-05 to 0.13, the most of 11 tried that pile up no residue. Over the last 20 of 200 more cycles the mean growth is 1.8 with that haste, and 6.6e-05 without."}}, "rev-vdW-DF2, if every adsorbate crowds every other": {"50 to 100 °C": "no growth of RuAl, with solid C favoured", "125 to 300 °C": "no growth of RuAl, with solid C favoured; the co-reactant by itself, from the clean face, goes on depositing its own metal", "325 °C": "no growth of RuAl, with solid Al2O3 favoured; the co-reactant by itself, from the clean face, goes on depositing its own metal", "350 °C": "growth, off the film's composition, with solid Al2O3 favoured; the co-reactant by itself, from the clean face, goes on depositing its own metal", "375 °C": "the cycles deposit an excess of the co-reactant's metal, off the film's composition, with solid Al2O3 favoured; a dose converts or removes nearly all of the main solid within reach, so the amounts may depend on that assumed depth; the co-reactant by itself, from the clean face, goes on depositing its own metal", "400 to 425 °C": "the cycles deposit an excess of the co-reactant's metal, off the film's composition; a dose converts or removes nearly all of the main solid within reach, so the amounts may depend on that assumed depth; the co-reactant by itself, from the clean face, goes on depositing its own metal", "450 °C": "the cycles deposit an excess of the co-reactant's metal, off the film's composition, with solid Al2O3 favoured; the co-reactant by itself, from the clean face, goes on depositing its own metal", "475 to 500 °C": "unlimited growth, off the film's composition; the co-reactant by itself, from the clean face, goes on depositing its own metal", "525 to 625 °C": "the cycles deposit an excess of the co-reactant's metal, off the film's composition; a dose converts or removes nearly all of the main solid within reach, so the amounts may depend on that assumed depth; the co-reactant by itself, from the clean face, goes on depositing its own metal", "650 °C": "unlimited growth, off the film's composition; a dose converts or removes nearly all of the main solid within reach, so the amounts may depend on that assumed depth; the co-reactant by itself, from the clean face, goes on depositing its own metal"}, "rev-vdW-DF2, if a metal atom can join or leave the film with one halogen, as at a kink": {"50 to 100 °C": "no growth of RuAl, with solid C favoured", "125 to 250 °C": "no growth of RuAl, with solid C favoured; the co-reactant by itself, from the clean face, goes on depositing its own metal", "275 to 350 °C": "no growth of RuAl, with solid Al2O3 favoured; the co-reactant by itself, from the clean face, goes on depositing its own metal", "375 °C": "the cycles deposit an excess of the co-reactant's metal, with solid Al2O3 favoured; the co-reactant by itself, from the clean face, goes on depositing its own metal", "400 to 475 °C": "the cycles deposit an excess of the co-reactant's metal, off the film's composition, with solid Al2O3 favoured; the co-reactant by itself, from the clean face, goes on depositing its own metal", "500 °C": "the cycles deposit an excess of the co-reactant's metal, off the film's composition; the co-reactant by itself, from the clean face, goes on depositing its own metal", "525 to 650 °C": "the cycles deposit an excess of the co-reactant's metal, off the film's composition; a dose converts or removes nearly all of the main solid within reach, so the amounts may depend on that assumed depth; the co-reactant by itself, from the clean face, goes on depositing its own metal"}}, "one_simulated_cycle": {"about": "Cycle 71 of rev-vdW-DF2's simulation at 400 °C, on each nm². Only the largest amounts are given.", "doses": [{"dose": "[RuCl2(CO)3]2", "gases_given_off_less_taken_up": {"AlCl(g)": 0.32, "CO(g)": 0.29, "RuCl2(CO)3(g)": -0.16, "AlCl3(g)": 0.0085, "[RuCl2(CO)3]2(g)": -0.0076}, "left_after_its_purge": {"Al*": 8.5, "Ru(CO)2*": 2.8, "Ru(CO)*": 1.3}, "change_in_solids": {"Al(s)": -0.55, "RuAl6(s)": 0.037}}, {"dose": "Al(C2H5)3", "gases_given_off_less_taken_up": {"C2H4(g)": 32000, "H2(g)": 16000, "Al(C2H5)3(g)": -11000, "C2H6(g)": 210, "CO(g)": 0.23, "C2H2(g)": 0.035}, "left_after_its_purge": {"Al*": 8.6, "Ru(CO)2*": 2.7, "Ru(CO)*": 1.3}, "change_in_solids": {"Al(s)": 11000, "RuAl6(s)": 0.063}}]}, "simulated_window_up_to_400_°C": {"rev-vdW-DF2": "none", "r²SCAN+rVV10": "none", "optB88-vdW": "none", "RPBE": "none", "agreement": "No functional has one.", "rev-vdW-DF2, if every adsorbate crowds every other": "none", "rev-vdW-DF2, if the steps whose tops weren't found have no barrier": "none", "rev-vdW-DF2, if a metal atom can join or leave the film with one halogen, as at a kink": "none", "self-limited growth, without the window's other conditions": {"rev-vdW-DF2": "none", "r²SCAN+rVV10": "none", "optB88-vdW": "none", "RPBE": "350 to 400 °C"}}}